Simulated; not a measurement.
{"formula": "PtCu5Au4", "space_group": "P4/mmm", "property": "orbital make-up of the electronic states", "method": {"name": "r²SCAN, with Löwdin's projections of the states", "program": "our DFT code", "known_error": "In our tests on 61 crystals, our DFT code and VASP agreed within 0.05 eV on a centre and 1 point on a share nine times in ten, but another choice of orbitals often changes a share by 10 to 60% of itself, and typically moves a centre by 0.1 eV, or by 0.3 for an early metal's d and 0.7 for a metal's p."}, "notes": ["Our DFT code projects the states on free atoms' orbitals, made orthogonal by Löwdin's method, and our own script averages over energy, so counts and shares are approximate.", "A shell's centre is the mean energy of the middle 80% of its filled states, over all its element's atoms, and its marks are the means around their 10% and 90% points. Its count includes its share of the bonds, so a formally empty shell has one too.", "Energies are from the Fermi level, and states are counted down to −12 eV. A shell may have gaps between its marks, so its centre is a mean and needn't be a level. Weight in a distant band can pull a mark far out, and the centre too.", "Densities of states are of both spins, and are converged to about 5%, except beside narrow peaks and in dips. Those at the Fermi level are averaged over about 0.1 eV, so beside a steep edge they take in its tail.", "These states are calculated without spin–orbit coupling, which would split Au 5d and Pt 5d."], "caution": "Some of these results are doubtful; see the notes after them.", "values": {"filled_shells": {"Pt 5d": {"electrons_per_atom": 9.2, "centre_eV": -3.05, "lower_mark_eV": -5.4, "upper_mark_eV": -0.8}, "Cu 3d": {"electrons_per_atom": 9.8, "centre_eV": -2.5, "lower_mark_eV": -4.4, "upper_mark_eV": -1.5}, "Au 5d": {"electrons_per_atom": 9.7, "centre_eV": -4.87, "lower_mark_eV": -6.6, "upper_mark_eV": -2.3}}, "states_at_the_fermi_level_per_eV_per_atom": 0.29, "mean_states_per_eV_per_atom_in_ranges_from_the_fermi_level": {"−1.5 to 0 eV": 0.61, "−0.3 to 0 eV": 0.32, "0 to 0.3 eV": 0.29, "0 to 1.5 eV": 0.26}, "shares_at_the_fermi_level_percent": {"Cu 3d": 19, "Pt 5d": 13, "Au 5d": 12, "the rest": 55}, "states_at_the_fermi_level_per_eV_per_atom_of_its_element": {"Pt 5d": 0.38, "Cu 3d": 0.11, "Au 5d": 0.089}}, "structure": {"cell": {"a": 2.835, "c": 17.772}, "sites": [["Pt", "1a", 0, 0, 0], ["Cu", "1d", 0.5, 0.5, 0.5], ["Cu", "2h", 0.5, 0.5, 0.0944], ["Cu", "2h", 0.5, 0.5, 0.297], ["Au", "2g", 0, 0, 0.1958], ["Au", "2g", 0, 0, 0.3986]], "relaxed_in": "r²SCAN", "starting_structure": "a calculated one from the Alexandria database"}, "ground_state": {"method": "r²SCAN", "program": "our DFT code", "energy_above_hull_meV_per_atom": 6, "magnetic_order": "none"}, "notes_on_the_results": {"notes": ["Within 1.5 eV of the Fermi level the density of states, per eV and atom and averaged over about 0.1 eV, is highest (0.99) at the lower end of that range. Within 1.5 eV of the Fermi level it is lowest (0.24) at +1.15 eV.", "The rest of the states lies in shells that aren't named, such as most elements' outer s, or in no orbital, as between the atoms. At the Fermi level it is so large that the named shells are a poor description. Most metals' empty p shells aren't projected on, so their neighbours' counts and shares take in part of that weight."]}, "run_times": {"this_property": ["Our DFT code, r²SCAN single point with density of states (10 atoms, 432 k-points, 2,116-point k-mesh for the density of states): 25 s on 16 vCPUs (AMD EPYC)."]}}